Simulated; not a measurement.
{"formula": "SrCa(OH)2Cl2", "space_group": "P3m1", "property": "relaxed structure and formation energy", "method": {"name": "r²SCAN", "program": "dft", "known_error": "On oxides and halides in our tests, it missed measured formation enthalpies by 0.07 eV per atom and volumes by 1% on average. Its competing phases and elements may have used any of our builds. Put on one zero, their energies agreed within 0.13 meV per atom in nine of ten, but about one magnetic run in fifty ended in another state."}, "notes": ["A learned potential took the relaxation's first steps, and DFT finished it. No distortion of lower symmetry was looked for, except any that an order of spins or orbitals brings, so the crystal may be unstable against one.", "The hull is built from a list of measured and predicted phases of these elements, in the same method. Most of those were relaxed by a learned potential and then loosely by DFT, which in a few left the potential's cell as it was.", "The formation energy leaves out zero-point energy, which matters with so much hydrogen.", "A label such as O1 counts that element's sites, in the structure's order.", "Our list of phases has no other structure of this formula, so none was compared.", "The gap in r²SCAN is typically 20 to 30% too narrow, by our tests."], "structure": {"cell": {"a": 4.013, "c": 9.857}, "sites": [["Sr", "1a", 0, 0, 0], ["Ca", "1b", "1/3", "2/3", 0.4997], ["O", "1c", "2/3", "1/3", 0.4401], ["O", "1c", "2/3", "1/3", 0.9263], ["H", "1c", "2/3", "1/3", 0.3421], ["H", "1c", "2/3", "1/3", 0.8283], ["Cl", "1a", 0, 0, 0.6783], ["Cl", "1b", "1/3", "2/3", 0.1946]], "relaxed_in": "r²SCAN", "before_relaxation": {"source": "a calculated one from the Open Quantum Materials Database", "space_group": "P3m1", "cell": {"a": 3.96, "c": 9.98}, "sites": [["Sr", "1a", 0, 0, 0], ["Ca", "1b", "1/3", "2/3", 0.4973], ["O", "1c", "2/3", "1/3", 0.4343], ["O", "1c", "2/3", "1/3", 0.9207], ["H", "1c", "2/3", "1/3", 0.3362], ["H", "1c", "2/3", "1/3", 0.8227], ["Cl", "1a", 0, 0, 0.6714], ["Cl", "1b", "1/3", "2/3", 0.1902]]}}, "values": {"formation_energy_eV_per_atom": -2.338, "energy_above_hull_meV_per_atom": 13, "cohesive_energy_eV_per_atom": 4.44, "band_gap_eV": 5.88, "gap_is_direct": true, "least_direct_gap_eV": 5.88, "density_g_per_cm3": 2.81, "volume_Å3_per_atom": 17.19, "magnetic_order": "none", "dimensions_of_bonding": 3, "is_polar": true, "nearest_neighbours_Å": {"O–H": 0.97, "Ca–O": 2.39, "Sr–O": 2.43, "H–Cl": 2.74}, "neighbours": {"Sr": "3 O at 2.43 Å and 4 Cl (3 at 3.01 and 1 at 3.17 Å)", "Ca": "3 O at 2.39 Å and 4 Cl (3 at 2.91 and 1 at 3.01 Å)", "O1": "1 H at 0.97 Å and 3 Ca at 2.39 Å", "O2": "1 H at 0.97 Å and 3 Sr at 2.43 Å", "H1 and H2": "1 O at 0.97 Å, facing 3 Cl at 2.74 to 2.75 Å (O–H···Cl 122 to 123°)", "Cl1": "3 H at 2.75 Å (bonded to other atoms), 3 Ca at 2.91 Å and 1 Sr at 3.17 Å", "Cl2": "3 H at 2.74 Å (bonded to other atoms), 1 Ca at 3.01 Å and 3 Sr at 3.01 Å"}, "lowest_mixture_of_other_formulas": [{"formula": "Ca(OH)Cl", "space_group": "P6_3mc", "share_of_atoms": 0.5, "formation_energy_eV_per_atom": -2.35, "structure_is_from": "the Materials Project"}, {"formula": "Sr(OH)Cl", "space_group": "P6_3mc", "share_of_atoms": 0.5, "formation_energy_eV_per_atom": -2.352, "structure_is_from": "the Materials Project"}], "energy_above_that_mixture_meV_per_atom": 13}, "notes_on_the_results": {"notes": ["Through its 3 O and 4 Cl, Sr shares edges with 6 Sr, and corners with 6 Ca. Through its 3 O and 4 Cl, Ca shares edges with 6 Ca, and corners with 6 Sr.", "The formation energy is relative to fcc Sr (ferromagnetic in r²SCAN, unlike the real metal; the moments lower that metal by about 8 meV per Sr atom), fcc Ca, O₂ molecules, H₂ molecules and Cl₂ molecules.", "No moments survive from a start with parallel spins.", "The band gap is direct, at Γ."]}, "run_times": {"relaxation_and_ground_state": ["The learned potential PET-MAD, first guess at the structure, which DFT may not use (8 atoms): 18 s on 4 vCPUs (Intel Xeon).", "r²SCAN single point, 2 runs (8 atoms): 9 s (72 k-points, spin-polarised) and 9 s (243 k-points) on 4 vCPUs (Intel Xeon).", "r²SCAN relaxation (8 atoms, 72 k-points, 4 steps): 9 s on 4 vCPUs (Intel Xeon).", "r²SCAN single point with band energies, 2 runs (8 atoms, 72 k-points): 7 s (bands at 4 k-points) and 16 s (bands at 81 k-points) on 4 vCPUs (Intel Xeon).", "Together these used 4.5 vCPU-minutes."]}}